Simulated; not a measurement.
{"formula": "Tl3Mn2Br3Cl4", "space_group": "Immm", "property": "refractive index and optical absorption", "method": {"name": "r²SCAN+U+rVV10 by independent particles, moved to HSE06's gap, without excitons, local fields, phonons or spin–orbit coupling", "program": "dft", "known_error": "We have no test on magnets, and in our tests on 54 other crystals with direct gaps over 1.2 eV, it missed the refractive index measured below the gap by 3% on average."}, "notes": ["In a magnet one shift for all transitions is crude, and those within an ion's own shell, which colour many such crystals, are missing. If p, d or f levels of Tl form a band edge, spin–orbit coupling mixes them, which can brighten a weak or forbidden transition, though not one that parity forbids, and can shrink the spread between polarisations.", "Spin–orbit coupling, which is left out, narrows the band gap by an estimated 0.32 eV, and may move the onsets by as much.", "The onsets share the error of HSE06's gap. In our tests on 44 magnetic insulators of 3d metals, HSE06 missed the measured gap, mostly an edge of absorption, by 0.7 eV on average, and was usually too wide.", "The remaining notes are on the crystal's structure and ground state.", "In our tests on five chlorides and bromides, the gap in r²SCAN with a U was up to 1.5 eV too narrow.", "With spin–orbit coupling a gap in r²SCAN+U+rVV10 is usually too narrow, so it needn't be nearer the real one than the gap without.", "r²SCAN+U+rVV10 can choose the wrong magnetic order, or give one to a crystal that really has none."], "structure": {"cell": {"a": 4.944, "b": 5.278, "c": 26.233}, "sites": [["Tl", "2a", 0, 0, 0], ["Tl", "4i", 0, 0, 0.1835], ["Mn", "4i", 0, 0, 0.3955], ["Br", "2c", 0.5, 0.5, 0], ["Br", "4j", 0.5, 0, 0.0966], ["Cl", "4i", 0, 0, 0.3019], ["Cl", "4j", 0.5, 0, 0.3995]], "relaxed_in": "r²SCAN+U+rVV10 (U = 1.7 eV on Mn)", "starting_structure": "a calculated one from the Alexandria database"}, "values": {"refractive_index_at_long_wavelengths": 2.02, "electronic_permittivity": 4.08, "refractive_index_at_589_nm": 2.08, "refractive_index_at_589_nm_by_polarisation": {"along a": 2.08, "along b": 2.06, "along c": 2.1}, "birefringence_at_long_wavelengths": 0.034, "birefringence_at_589_nm": 0.039, "abbe_number": 23, "onset_of_direct_absorption_at_1_per_μm_eV": 4.57, "onset_above_band_gap_eV": 0.35, "onset_of_direct_absorption_at_10_per_μm_eV": 4.92, "direct_absorption_at_589_nm_per_μm": 0, "efficiency_of_an_ideal_solar_cell_0.5_μm_thick_by_direct_absorption_percent": 0.0}, "ground_state": {"method": "r²SCAN+U+rVV10", "program": "dft", "energy_above_hull_meV_per_atom": 49, "magnetic_order": "antiferromagnetic"}, "notes_on_the_results": {"notes": ["Every transition is moved up by 0.61 eV, which makes the least direct gap 4.36 eV, as in HSE06. The band gap in HSE06 is 4.22 eV, and without phonons nothing is absorbed between the two.", "The transition across r²SCAN+U+rVV10's least direct gap is weak: its Kane energy 2|p|²/m is 0.46 eV, as a mean over polarisations (1.4 along a, 0.00 along b and 0.00 along c). The first transition at that point whose mean Kane energy is 1 eV or more lies 0.27 eV higher.", "Some polarisation reaches 1 per μm at 4.37 eV, and at 4.65 eV all of them do, a spread of 0.28 eV. By axis, it is first reached at 4.37 eV along a, 4.65 eV along b and 4.57 eV along c. In between, the strongest absorption falls back to 1.4 per μm, at 4.54 eV.", "Up to 11 eV, the mean ε₂, smoothed by 0.1 eV, has a peak of 8.7 at 6.3 eV."]}, "run_times": {"this_property": ["HSE06 single point with band energies (24 atoms, 10 k-points, bands at 8 k-points, spin-polarised): 72 s on 32 vCPUs (Intel Xeon).", "r²SCAN+U+rVV10 single point with independent-particle optics (24 atoms, 60 k-points, 259 bands, k·p interpolation between the k-points, spin-polarised): 3.5 min on 16 vCPUs (Intel Xeon).", "r²SCAN+U+rVV10 single point with independent-particle optics (24 atoms, 60 k-points, 1 k-point for the optics, 79 empty bands, spin-polarised): 60 s on 16 vCPUs (Intel Xeon).", "Together these used 1.8 vCPU-hours."]}}